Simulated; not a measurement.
{"formula": "CdAlRhO4", "space_group": "P4_122", "property": "Bader charges", "method": {"name": "r²SCAN, with Bader's analysis of the density", "program": "our DFT code", "known_error": "In our tests on over 100 crystals, our DFT code's and VASP's mean charges of an element differed by 0.01 e in the median, and by about 0.3 e at most, in perchlorates, where our DFT code's match a calculation with all the electrons."}, "notes": ["Sites are numbered by element in the order of the structure's list, and are given only where an element's atoms differ by 0.05 e or more.", "A Bader charge is not an oxidation state: in a salt it's usually smaller, and in an alloy it also counts how the atoms share the space.", "Our own script averages the atoms' charges, and gives any maximum of the density on a bond between two like atoms of a non-metal or metalloid to those atoms.", "The remaining notes are on the crystal's structure and ground state.", "The gap of an oxide of Zn, Cd, In or tetravalent Sn in r²SCAN is often half the real one."], "values": {"mean_charges_e": {"Cd": 1.29, "Al": 2.58, "Rh": 1.31, "O": -1.29}, "charges_of_unlike_sites_e": {"O1": -1.4, "O2": -1.19}, "mean_basin_volumes_Å3": {"Cd": 16.0, "Al": 3.2, "Rh": 12.6, "O": 11.6}}, "structure": {"cell": {"a": 6.059, "c": 8.548}, "sites": [["Cd", "4c", 0.2623, 0.2623, 0.375], ["Al", "4a", 0, 0.2315, 0], ["Rh", "4b", 0.5, 0.2311, 0], ["O", "8d", 0.0202, 0.2322, 0.775], ["O", "8d", 0.2341, 0.4427, 0.9871]], "relaxed_in": "r²SCAN", "starting_structure": "a calculated one from the Open Quantum Materials Database"}, "ground_state": {"method": "r²SCAN", "program": "our DFT code", "energy_above_hull_meV_per_atom": 0, "magnetic_order": "none"}, "run_times": {"this_property": ["Our DFT code, r²SCAN single point with Bader charges (28 atoms, 108 k-points): 33 s on 4 vCPUs (Intel Xeon)."]}}